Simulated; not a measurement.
{"formula": "TlGa3I8", "space_group": "C2/m", "property": "orbital make-up of the electronic states", "method": {"name": "r²SCAN+rVV10, with Löwdin's projections of the states", "program": "our DFT code", "known_error": "In our tests on 61 crystals, our DFT code and VASP agreed within 0.05 eV on a centre and 1 point on a share nine times in ten, but another choice of orbitals often changes a share by 10 to 60% of itself, and typically moves a centre by 0.1 eV, or by 0.3 for an early metal's d and 0.7 for a metal's p."}, "notes": ["Our DFT code projects the states on free atoms' orbitals, made orthogonal by Löwdin's method, and our own script averages over energy, so counts and shares are approximate.", "A shell's centre is the mean energy of the middle 80% of its filled states, over all its element's atoms, and its marks are the means around their 10% and 90% points. Its count includes its share of the bonds, so a formally empty shell has one too.", "Energies are from the valence-band top, and states are counted down to −17 eV. A shell may have gaps between its marks, so its centre is a mean and needn't be a level. Weight in a distant band can pull a mark far out, and the centre too.", "The shares of the highest filled and the lowest empty state are means over any states that are degenerate with them. Those within 0.3 eV can differ, since a flatter band nearby can outweigh that state.", "The rest of the states lies in shells that aren't named, such as most elements' outer s, or in no orbital, as between the atoms.", "These states are calculated without spin–orbit coupling, which would split I 5p and Tl 6p.", "The remaining notes are on the crystal's structure and ground state.", "Without spin–orbit coupling, the gap in r²SCAN+rVV10 of a halide of Tl or Pb is typically about 10% too narrow."], "caution": "The crystal's structure or ground state is in some doubt; see the notes after the results.", "structure": {"cell": {"a": 11.507, "b": 8.35, "c": 10.68, "beta": 93.51}, "sites": [["Tl", "2a", 0, 0, 0], ["Ga", "2c", 0, 0, 0.5], ["Ga", "4i", 0.4043, 0, 0.7398], ["I", "4i", 0.28, 0, 0.5345], ["I", "4i", 0.304, 0, 0.9461], ["I", "8j", 0.0377, 0.2512, 0.7391]], "relaxed_in": "r²SCAN+rVV10", "starting_structure": "a calculated one from the Alexandria database"}, "values": {"filled_shells": {"Tl 6s": {"electrons_per_atom": 2.0, "centre_eV": -4.53, "lower_mark_eV": -5.4, "upper_mark_eV": -1.2}, "Tl 6p": {"electrons_per_atom": 0.8, "centre_eV": null, "lower_mark_eV": null, "upper_mark_eV": -1.3}, "Ga 4s": {"electrons_per_atom": 1.4, "centre_eV": -5.43, "lower_mark_eV": -11.3, "upper_mark_eV": -0.8}, "Ga 4p": {"electrons_per_atom": 1.5, "centre_eV": null, "lower_mark_eV": null, "upper_mark_eV": -1.9}, "I 5p": {"electrons_per_atom": 5.2, "centre_eV": -1.9, "lower_mark_eV": -4.1, "upper_mark_eV": -0.8}}, "shares_within_0.3_eV_of_the_valence_band_top_percent": {"I 5p": 72, "Ga 4s": 24, "Ga 4p": 1, "Tl 6s": 1, "the rest": 1}, "shares_within_0.3_eV_of_the_conduction_band_bottom_percent": {"I 5p": 39, "Ga 4s": 33, "Ga 4p": 9, "Tl 6p": 8, "the rest": 11}, "shares_of_the_highest_filled_state_percent": {"I 5p": 74, "Ga 4s": 22, "Tl 6s": 3, "the rest": 1}, "shares_of_the_lowest_empty_state_percent": {"I 5p": 37, "Ga 4s": 30, "Tl 6p": 14, "Ga 4p": 10, "the rest": 10}}, "ground_state": {"method": "r²SCAN+rVV10", "program": "our DFT code", "energy_above_hull_meV_per_atom": 62, "magnetic_order": "none"}, "notes_on_the_results": {"notes": ["Part of Tl 6p lies far down, among the s bands, which pull its lower mark down to −12.4 eV, and can pull its centre too, which comes out at −3.61 eV, so neither is given as a value.", "Part of Ga 4p lies far down, among the s bands, which pull its lower mark down to −12.2 eV, and can pull its centre too, which comes out at −5.12 eV, so neither is given as a value.", "The remaining notes are on the crystal's structure and ground state.", "The crystal's relaxation moved far from the starting structure."]}, "run_times": {"this_property": ["Our DFT code, r²SCAN+rVV10 single point with density of states (12 atoms, 48 k-points, 384-point k-mesh for the density of states): 84 s on 16 vCPUs (Intel Xeon)."]}}